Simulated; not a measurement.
{"formula": "InBr", "space_group": "Cmcm", "property": "the electronic and static permittivities, Born charges and optical vibrations at Γ", "method": {"name": "the dielectric response, starting from the crystal as relaxed in B3LYP", "program": "our DFT code", "run_in": "B3LYP", "by_quantity": ["birefringence: B3LYP, of the electrons alone, at long wavelengths; in size", "refractive index: B3LYP, of the electrons alone, at long wavelengths"], "in_general": "Perturbation theory gives the electronic permittivity and, except in most magnets, the Born charges. Where it can't take the ground state's functional, another stands in. Harmonic vibrations give the ions' part. Against measurements, r²SCAN's electronic permittivity was typically 5% off (HSE06's 2%), at worst 31% high or 66% low, and the top frequency 3%. Across 120 crystals, r²SCAN's static permittivity was typically 4% off below 20, and 21% above. Our DFT code gives the electrons' response and force constants. A repeat uses VASP. Our own scripts take slopes where runs give only forces or Berry phases, impose symmetry and sum rules, find the modes, and apply Gonze and Lee's formulas."}, "caution": "Some of these results are doubtful; see the notes after them.", "structure": {"cell": {"a": 4.808, "b": 22.09, "c": 4.787}, "sites": [["In", "4c", 0, 0.1728, 0.25], ["Br", "4c", 0, 0.3106, 0.25]], "relaxed_in": "B3LYP", "starting_structure": "a measured one from the Crystallography Open Database"}, "values": {"electronic_permittivity": 2.76, "static_permittivity": null, "refractive_index": 1.661, "birefringence": 0.399, "lowest_optical_vibration_at_Γ_in_cm⁻¹": 24, "highest_vibration_at_Γ_without_the_longitudinal_shift_in_cm⁻¹": 119, "highest_vibration_at_Γ_with_the_longitudinal_shift_in_cm⁻¹": 129}, "notes_on_the_results": {"notes": ["Our DFT code calculated the response to a field and the vibrations at Γ by perturbation theory in B3LYP, for the relaxed crystal. The field's k-mesh was a little too coarse. So the response is corrected by two thirds of the change that r²SCAN shows from that mesh to a converged one, since HSE06's electronic permittivity changed by about that share in our tests. Uncorrected, its mean is 2.70.", "Electronic permittivity ε∞, with the ions held: 3.18 along a, 1.92 along b and 3.18 along c, with a mean of 2.76. Well below the gap and above the vibrations, the mean gives a refractive index of 1.661, and the birefringence is 0.399. Light that passes straight through the layers has indices of 1.782 and 1.784, which differ by 0.002.", "Born charges in e, as means over directions: In +1.54 (principal values +0.78, +1.92 and +1.93), Br −1.54 (principal values −1.93, −1.92 and −0.78).", "The static permittivity is too unsure to count as a result. It rests on a polar vibration so soft, at 27 cm⁻¹, that a small error in the forces would change it by more than a fifth. As calculated, the static permittivity would be 45.2 along a, 2.27 along b and 42.1 along c, with a mean of 29.9. The polar vibrations' mean frequency, weighted by what each adds and taken over inverse squares, is only roughly 27 cm⁻¹.", "Optical vibrations at Γ, without the longitudinal shift, in cm⁻¹: 24, 24, 27*, 28*, 42, 42, 50, 81, 119*. Those marked * are infrared-active. The lowest one's kinetic energy is 97% In, and the highest one's 59% Br and 41% In. With the field that a long polar wave brings, the highest frequency in any direction is 129 cm⁻¹."], "on_the_method": {"caveats": ["Our DFT code calculated the response to a field and the vibrations at Γ by perturbation theory in B3LYP, for the relaxed crystal. The field's k-mesh was a little too coarse. So the response is corrected by two thirds of the change that r²SCAN shows from that mesh to a converged one, since HSE06's electronic permittivity changed by about that share in our tests.", "The static permittivity is too unsure to count as a result. It rests on a polar vibration so soft, at 27 cm⁻¹, that a small error in the forces would change it by more than a fifth.", "Its layers, chains or molecules are all but unbound in this functional, so its volume probably depends on where the relaxation stopped."]}}, "run_times": {"this_calculation": ["Our DFT code, B3LYP DFPT Γ-point phonons with their ground state (4 atoms, 60 k-points): 8.0 min on 32 vCPUs (AMD EPYC).", "Our DFT code, B3LYP single point (4 atoms, 24 k-points): 18 s on 16 vCPUs (AMD EPYC).", "Our DFT code, B3LYP DFPT permittivity and Born charges with their ground state (4 atoms, 24 k-points): 3.5 min on 16 vCPUs (AMD EPYC).", "Our DFT code, r²SCAN DFPT permittivity and Born charges with their ground state, 2 runs (4 atoms): 56 s (24 k-points) and 4.4 min (60 k-points, 144-point k-mesh for the field's response in a reduced basis) on 4 vCPUs (Intel Xeon).", "Together these used 5.6 vCPU-hours."]}}